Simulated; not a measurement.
{"series": "MoCl5* + Si* → MoCl4* + SiCl* on Mo₃Si(110)", "what_changes": "the layer that covers the face", "about": "These values are gathered from the members' own records, and the series may have further members that aren't given here. A pair of members is compared in the methods that have both. The methods disagree on it if two put it in opposite orders, each by more than any stated margin, and it's otherwise too close to tell if one is within that margin. Signs are counted likewise. A percentage is null where the mean size is within the margin. Agreement between methods doesn't show that they're right.", "quantities": [{"quantity": "the top above the reactants, in eV", "methods_and_checks": ["Plane-wave PAW DFT. rev-vdW-DF2 made the structures and vibrations, from starts that learned potentials proposed, and r²SCAN+rVV10, optB88-vdW and RPBE are single points on those structures. optB88-vdW is close kin to rev-vdW-DF2, so their agreement shows little. RPBE has no dispersion, so it binds large fragments too weakly, to the slab and to each other. A star marks what is adsorbed. Energies are electronic, with no zero-point energy unless they say so. PET-MAD ran with D3 dispersion. A covered cell keeps its whole layer, and no barrier to getting through that is counted. Against 15 barriers of small molecules on Ru, Rh, Ir and NiAl, derived from measurements (three are those of functionals that match molecular beams, one of them RPBE), the mean absolute error was 0.41 eV (46% of the mean size) in rev-vdW-DF2, 0.50 (55%) in r²SCAN+rVV10, 0.35 (39%) in optB88-vdW and 0.16 (18%) in RPBE. On average rev-vdW-DF2 put the 7 from the gas 0.56 eV (77%) too low, the 5 splittings on the surface 0.29 eV (31%) too low and the 3 recombinations 0.28 eV (22%) too high. In rev-vdW-DF2, 29 differences between them of over 0.2 eV (0.87 on average) were 58% off, and 86% had the right sign. So rev-vdW-DF2 missed our pass mark (0.2 eV and 25%, with differences under 50% off and 85% right in sign). RPBE met it. Trends between faces are barely tested. No measured case had a halogen, a precursor or a large ligand, or was on Mo or a silicide. That check is of clean faces. Among spectators only two values were checked, water's binding among O on Ru and CO's barrier to burning among O on Rh (with 0.44 of a layer, against the measured 0.5), and the mean absolute error was 0.18 eV (20% of the mean size) in rev-vdW-DF2, 0.33 (37%) in r²SCAN+rVV10, 0.18 (21%) in optB88-vdW and 0.27 (30%) in RPBE. These are too few for a pass."], "members": [{"member": "none", "rev-vdW-DF2": 0.68, "r²SCAN+rVV10": 0.79, "optB88-vdW": 0.66, "RPBE": 0.66}, {"member": "Si*, 12 in the cell, or 8.9 a nm²", "note": "Its own record lists doubts.", "rev-vdW-DF2": 0.73, "r²SCAN+rVV10": 0.91, "optB88-vdW": 0.68, "RPBE": 0.76}], "agreement": {"margin": 0.05, "all methods but RPBE": {"on_each_member's_sign": {"agree": 2, "disagree": 0}, "on_each_pair's_order": {"agree": 0, "disagree": 0, "too_close_to_tell": 1}}, "all methods": {"on_each_member's_sign": {"agree": 2, "disagree": 0}, "on_each_pair's_order": {"agree": 0, "disagree": 0, "too_close_to_tell": 1}}, "r²SCAN+rVV10 against rev-vdW-DF2": {"on_each_member's_sign": {"agree": 2, "disagree": 0}, "on_each_pair's_order": {"agree": 0, "disagree": 0, "too_close_to_tell": 1}, "mean_difference": 0.145, "mean_absolute_difference_as_percent_of_the_mean_size": 20.6, "mean_absolute_difference_in_changes_between_members_as_percent_of_their_mean_size": null}, "optB88-vdW against rev-vdW-DF2": {"on_each_member's_sign": {"agree": 2, "disagree": 0}, "on_each_pair's_order": {"agree": 0, "disagree": 0, "too_close_to_tell": 1}, "mean_difference": -0.035, "mean_absolute_difference_as_percent_of_the_mean_size": 5.0, "mean_absolute_difference_in_changes_between_members_as_percent_of_their_mean_size": null}, "RPBE against rev-vdW-DF2": {"on_each_member's_sign": {"agree": 2, "disagree": 0}, "on_each_pair's_order": {"agree": 0, "disagree": 0, "too_close_to_tell": 1}, "mean_difference": 0.005, "mean_absolute_difference_as_percent_of_the_mean_size": 3.5, "mean_absolute_difference_in_changes_between_members_as_percent_of_their_mean_size": null}}}]}